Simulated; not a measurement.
{"series": "Sharp joins with Os(0001)", "what_changes": "the other conductor, and with it the match of the lattices", "about": "These values are gathered from the members' own records, and the series may have further members that aren't given here. A pair of members is compared in the methods that have both. The methods disagree on it if two put it in opposite orders, each by more than any stated margin, and it's otherwise too close to tell if one is within that margin. Signs are counted likewise. A percentage is null where the mean size is within the margin. Agreement between methods doesn't show that they're right.", "quantities": [{"quantity": "the specific resistance at 300 K, in fΩ m²", "methods_and_checks": ["Landauer transmission at zero bias between perfect leads, by plane-wave DFT, with every method on one structure. The value is 1/G − (1/G₁ + 1/G₂)/2, where G₁ and G₂ are the ballistic conductances of the two leads alone. This method missed its lab check. On sharp joins of 27 pairs of elemental metals, the main method differed from the resistances measured in cold, mostly sputtered multilayers by a factor of 1.8 on average, with 16 too high, and several off by over threefold. A magnet counted by a quarter of the sum of its two spins' resistances. Without the 4 pairs that mix most in those samples the mean factor was 1.6. Where two pairs' measurements differ by over 75%, it ordered them rightly 83% of the time. Through a layer of h-BN it was many orders of magnitude under the one measurement, whose transferred sheet may not have been in clean contact. We found no usable measurement for a conducting liner, a residue or a compound's join."], "members": [{"member": "Cu(111)", "note": "13:16 cells of Os:Cu, with their closest rows 14° apart and strains of up to 1.2%. Other forms, in r²SCAN: 1.44 (0.02 J/m² higher).", "r²SCAN": 1.41, "PBEsol": 1.38, "LAK": 1.51, "PBEsol+SOC": 1.36}, {"member": "Ir(111)", "note": "4:4 cells of Os:Ir, with their closest rows 0° apart and strains of up to 0.4%. Other forms, in r²SCAN: 0.366 (0.03 J/m² higher).", "r²SCAN": 0.339, "PBEsol": 0.324, "LAK": 0.359, "PBEsol+SOC": 0.347}, {"member": "Mo(110)", "note": "15:14 cells of Os:Mo, with their closest rows 11° apart and strains of up to 0.7%. Other forms, in r²SCAN: 0.926 (0.00 J/m² higher).", "r²SCAN": 0.93, "PBEsol": 0.891, "LAK": 0.992, "PBEsol+SOC": 0.94}, {"member": "Rh(111)", "note": "4:4 cells of Os:Rh, with their closest rows 0° apart and strains of up to 0.9%. Other forms, in r²SCAN: 0.406 (0.00 J/m² higher).", "r²SCAN": 0.464, "PBEsol": 0.44, "LAK": 0.518, "PBEsol+SOC": 0.465}, {"member": "Ru(0001)", "note": "4:4 cells of Os:Ru, with their closest rows 0° apart and strains of up to 0.6%.", "r²SCAN": 0.0764, "PBEsol": 0.0742, "LAK": 0.0856, "PBEsol+SOC": 0.0893}, {"member": "W(110)", "note": "15:14 cells of Os:W, with their closest rows 11° apart and strains of up to 1.0%.", "r²SCAN": 1.25, "PBEsol": 1.16, "LAK": 1.39, "PBEsol+SOC": 1.35}], "agreement": {"margin": 0.02, "all methods": {"on_each_member's_sign": {"agree": 6, "disagree": 0}, "on_each_pair's_order": {"agree": 14, "disagree": 0, "too_close_to_tell": 1}}, "PBEsol against r²SCAN": {"on_each_member's_sign": {"agree": 6, "disagree": 0}, "on_each_pair's_order": {"agree": 15, "disagree": 0}, "mean_difference": -0.0334, "mean_absolute_difference_as_percent_of_the_mean_size": 4.5, "mean_absolute_difference_in_changes_between_members_as_percent_of_their_mean_size": 5.2}, "LAK against r²SCAN": {"on_each_member's_sign": {"agree": 6, "disagree": 0}, "on_each_pair's_order": {"agree": 15, "disagree": 0}, "mean_difference": 0.0642, "mean_absolute_difference_as_percent_of_the_mean_size": 8.6, "mean_absolute_difference_in_changes_between_members_as_percent_of_their_mean_size": 9.1}, "PBEsol+SOC against r²SCAN": {"on_each_member's_sign": {"agree": 6, "disagree": 0}, "on_each_pair's_order": {"agree": 14, "disagree": 0, "too_close_to_tell": 1}, "mean_difference": 0.0137, "mean_absolute_difference_as_percent_of_the_mean_size": 4.1, "mean_absolute_difference_in_changes_between_members_as_percent_of_their_mean_size": 8.0}}}, {"quantity": "the work of adhesion (the least, where several interfaces were parted), in J/m²", "methods_and_checks": ["Plane-wave DFT, at 0 K, with the other methods as single points. Works of adhesion missed our lab check, on 12 similar pairs, nearly all with Cu. Clean cells at 0 K differed from the measurements, most of which were made hot, by 99% of their size on average (10 too high)."], "members": [{"member": "Cu(111)", "note": "13:16 cells of Os:Cu, with their closest rows 14° apart and strains of up to 1.2%.", "r²SCAN": 3.6, "PBEsol": 3.83, "RPBE": 2.84}, {"member": "Ir(111)", "note": "4:4 cells of Os:Ir, with their closest rows 0° apart and strains of up to 0.4%.", "r²SCAN": 5.83, "PBEsol": 6.19, "RPBE": 4.97}, {"member": "Mo(110)", "note": "15:14 cells of Os:Mo, with their closest rows 11° apart and strains of up to 0.7%.", "r²SCAN": 5.21, "PBEsol": 5.46, "RPBE": 4.48}, {"member": "Rh(111)", "note": "4:4 cells of Os:Rh, with their closest rows 0° apart and strains of up to 0.9%.", "r²SCAN": 5.45, "PBEsol": 5.87, "RPBE": 4.63}, {"member": "Ru(0001)", "note": "4:4 cells of Os:Ru, with their closest rows 0° apart and strains of up to 0.6%.", "r²SCAN": 6.18, "PBEsol": 6.55, "RPBE": 5.31}, {"member": "W(110)", "note": "15:14 cells of Os:W, with their closest rows 11° apart and strains of up to 1.0%.", "r²SCAN": 5.59, "PBEsol": 5.81, "RPBE": 4.84}], "agreement": {"margin": 0.05, "all methods": {"on_each_member's_sign": {"agree": 6, "disagree": 0}, "on_each_pair's_order": {"agree": 14, "disagree": 1}}, "PBEsol against r²SCAN": {"on_each_member's_sign": {"agree": 6, "disagree": 0}, "on_each_pair's_order": {"agree": 14, "disagree": 1}, "mean_difference": 0.308, "mean_absolute_difference_as_percent_of_the_mean_size": 5.8, "mean_absolute_difference_in_changes_between_members_as_percent_of_their_mean_size": 10.3}, "RPBE against r²SCAN": {"on_each_member's_sign": {"agree": 6, "disagree": 0}, "on_each_pair's_order": {"agree": 15, "disagree": 0}, "mean_difference": -0.798, "mean_absolute_difference_as_percent_of_the_mean_size": 15.0, "mean_absolute_difference_in_changes_between_members_as_percent_of_their_mean_size": 7.3}}}]}